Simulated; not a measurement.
{"formula": "Th4Si2AsSe", "space_group": "I4/mmm", "property": "plasma frequency and Fermi velocity", "method": {"name": "r²SCAN+rVV10", "program": "The DFT code and BoltzTraP2 26.3.1", "known_error": "In our tests on 28 metals, its plasma frequencies missed the measured ones by 13% in the median and were mostly too high, most of all in the magnets Fe and FeSn, at 1.7 and 2.6 times the measured."}, "notes": ["BoltzTraP2 interpolated the bands from 625 irreducible k-points. The sums over the Fermi surface are at 300 K, without spin–orbit coupling. The plasma frequency is Drude's, unscreened. All electrons are taken to have one mean free path λ, which isn't calculated. Correlations that make electrons heavier are left out."], "structure": {"cell": {"a": 6.002, "c": 11.989}, "sites": [["Th", "4c", 0, 0.5, 0], ["Th", "4e", 0, 0, 0.2468], ["Si", "4d", 0, 0.5, 0.25], ["As", "2a", 0, 0, 0], ["Se", "2b", 0, 0, 0.5]], "relaxed_in": "r²SCAN+rVV10", "starting_structure": "a calculated one from the Alexandria database"}, "values": {"plasma_frequency_eV": 4.26, "rms_fermi_velocity_1e5_m_per_s": 5.84, "resistivity_times_mean_free_path_1e-16_ohm_m2": 16.2, "lowest_plasma_frequency_eV": 4.25, "highest_plasma_frequency_eV": 4.27, "resistivity_times_mean_free_path_along_best_axis_1e-16_ohm_m2": 15.8, "resistivity_times_mean_free_path_along_worst_axis_1e-16_ohm_m2": 16.4}, "ground_state": {"method": "r²SCAN+rVV10", "program": "dft", "energy_above_hull_meV_per_atom": 7, "magnetic_order": "none"}, "notes_on_the_results": {"notes": ["The plasma frequency is 4.25 eV in the ab plane and 4.27 along c, with a root mean square of 4.26. On their own k-mesh, these sums have 0.55 states per eV and atom at the Fermi level.", "The resistivity times λ is 16.4 × 10⁻¹⁶ Ω m² in the ab plane and 15.8 along c, with a harmonic mean of 16.2."]}, "run_times": {"this_property": ["r²SCAN+rVV10 single point with band energies (8 atoms, 200 k-points, bands at 46 k-points): 20 s on 4 vCPUs (Intel Xeon).", "r²SCAN+rVV10 single point with band energies, 6 runs (8 atoms, 200 k-points): from 11 s to 41 s (both of those: bands at 320 k-points) on 16 vCPUs, summing to 2.4 min.", "BoltzTraP2, band interpolation and Boltzmann transport, 4 runs (8 atoms, 7 bands): from 4 s (46 irreducible k-points) to 6 s (625 irreducible k-points) on 4 vCPUs (AMD EPYC), summing to 20 s.", "Together these used 40 vCPU-minutes."]}}